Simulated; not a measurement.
{"series": "Ru(dmpd)2* + O* → Ru(CH3C(CH)CHC(CH2)CH3)(dmpd)* + OH* (dmpd is 2,4-dimethylpentadienyl, C7H11) on Ru(0001)", "what_changes": "the layer that covers the face", "about": "These values are gathered from the members' own records, and the series may have further members that aren't given here. A pair of members is compared in the methods that have both. The methods disagree on it if two put it in opposite orders, each by more than any stated margin, and it's otherwise too close to tell if one is within that margin. Signs are counted likewise. A percentage is null where the mean size is within the margin. Agreement between methods doesn't show that they're right.", "quantities": [{"quantity": "the top above the reactants, in eV", "methods_and_checks": ["Plane-wave PAW DFT. rev-vdW-DF2 made the structures and vibrations, from starts that learned potentials proposed, and r²SCAN+rVV10, optB88-vdW and RPBE are single points on those structures. optB88-vdW is close kin to rev-vdW-DF2, so their agreement shows little. RPBE has no dispersion, so it binds large fragments too weakly, to the slab and to each other. A star marks what is adsorbed. Energies are electronic, with no zero-point energy unless they say so. PET-MAD ran with D3 dispersion. A covered cell keeps its whole layer, and no barrier to getting through that is counted. Against 15 barriers of small molecules on Ru, Rh, Ir and NiAl, derived from measurements (three are those of functionals that match molecular beams, one of them RPBE), the mean absolute error was 0.41 eV (46% of the mean size) in rev-vdW-DF2, 0.50 (55%) in r²SCAN+rVV10, 0.35 (39%) in optB88-vdW and 0.16 (18%) in RPBE. On average rev-vdW-DF2 put the 7 from the gas 0.56 eV (77%) too low, the 5 splittings on the surface 0.29 eV (31%) too low and the 3 recombinations 0.28 eV (22%) too high. In rev-vdW-DF2, 29 differences between them of over 0.2 eV (0.87 on average) were 58% off, and 86% had the right sign. So rev-vdW-DF2 missed our pass mark (0.2 eV and 25%, with differences under 50% off and 85% right in sign). RPBE met it. Trends between faces are barely tested. No measured case had a halogen, a precursor or a large ligand, or was on Mo or a silicide. That check is of clean faces. Among spectators only two values were checked, water's binding among O on Ru and CO's barrier to burning among O on Rh (with 0.44 of a layer, against the measured 0.5), and the mean absolute error was 0.18 eV (20% of the mean size) in rev-vdW-DF2, 0.33 (37%) in r²SCAN+rVV10, 0.18 (21%) in optB88-vdW and 0.27 (30%) in RPBE. These are too few for a pass."], "members": [{"member": "none", "r²SCAN+rVV10": 1.64, "optB88-vdW": 1.54, "RPBE": 1.56}, {"member": "O*, 8 in the cell, or 5.0 a nm²", "rev-vdW-DF2": 1.15, "r²SCAN+rVV10": 1.24, "optB88-vdW": 1.22, "RPBE": 1.25}, {"member": "O*, 12 in the cell, or 7.5 a nm²", "rev-vdW-DF2": 1.08, "r²SCAN+rVV10": 0.91, "optB88-vdW": 1.33, "RPBE": 2.04}]}]}